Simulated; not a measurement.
{"formula": "Zn6InGa12", "space_group": "R-3m", "property": "Bader charges", "method": {"name": "r²SCAN, with Bader's analysis of the density", "program": "our DFT code", "known_error": "In our tests on over 100 crystals, our DFT code's and VASP's mean charges of an element differed by 0.01 e in the median, and by about 0.3 e at most, in perchlorates, where our DFT code's match a calculation with all the electrons."}, "notes": ["A Bader charge is not an oxidation state: in a salt it's usually smaller, and in an alloy it also counts how the atoms share the space.", "Our own script averages the atoms' charges, and gives any maximum of the density on a bond between two like atoms of a non-metal or metalloid to those atoms.", "Electrons between the atoms, as in an electride, count as an atom's unless the density has a maximum there."], "structure": {"cell": {"a": 11.855, "c": 8.41}, "sites": [["Zn", "18h", 0.1281, 0.8719, 0.5678], ["In", "3a", 0, 0, 0], ["Ga", "18g", 0.3836, 0, 0.5], ["Ga", "18h", 0.0852, 0.9148, 0.267]], "relaxed_in": "r²SCAN", "starting_structure": "a calculated one from the Alexandria database"}, "values": {"mean_charges_e": {"Zn": 0.04, "In": 0.17, "Ga": -0.04}, "mean_basin_volumes_Å3": {"Zn": 15.5, "In": 25.1, "Ga": 18.6}}, "ground_state": {"method": "r²SCAN", "program": "our DFT code", "energy_above_hull_meV_per_atom": 102, "magnetic_order": "none"}, "run_times": {"this_property": ["Our DFT code, r²SCAN single point with Bader charges (19 atoms, 7×7×7 k-mesh): 26 s on 16 vCPUs (Intel Xeon)."]}}